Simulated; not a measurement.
{"material": "amorphous Nb₂Si₂O₉ on 4H-SiC", "family": "amorphous insulators on GaN and silicon carbide", "design": {"channel": "4H-SiC", "host": "Nb", "guest": "Si", "share": 0.5, "nitrogen": 0}, "what": "one periodic stack of amorphous Nb₂Si₂O₉ and 4H-SiC(0001), with two interfaces", "formula": "Nb16C120H24O84Si136", "method": "Quenched from the melt with the learned potential PET-MAD, and partly relaxed in r²SCAN with the channel's inner planes held. The barriers use this stack's line-up, HSE06 edges for the channel, and dielectric-dependent PBE0 edges for the vibrating glass. The channel is two mirrored halves, whose backs are capped with hydrogen and face each other across a gap.", "check_against_measurements": {"summary": "Barriers for holes were compared with 18 photoemission values from three groups, mostly of simple oxides on GaN. A change of insulator within one group's values was 0.63 eV off, against 1.03 eV for predicting no change, but among the metal oxides alone it was hardly better than predicting no change. Barriers for electrons failed the same check (1.6 eV off, no better than no change), and oxynitrides, the interface's own dipole and the other properties are unchecked.", "properties": {"barrier for holes": {"bar": "missed, with an error in a change of 0.63 eV, where 0.5 was allowed and predicting no change gives 1.03", "least_change_taken_as_resolved": "0.65 eV"}}, "failed": {"barrier for electrons": "an error in a change of 1.63 eV, against a bar of 0.50 and 1.60 for predicting no change"}}, "known_limit": "Against 12 measured cases on GaN and SiC, ten of this method's conduction edges were within about 0.8 eV, as often high as low. MgO's was about 3 eV too low, and that of an oxide of Al and Ti 1.5 eV too high. So a change in the barrier for electrons between insulators was no better than predicting none.", "caveats": ["By our own rule, a cell is partly crystallised if its cations' strongest Bragg peak is over half a perfect crystal's. Glassy ones have 0.15 to 0.4 of it, and some lie between.", "The hybrid's gaps of these glasses can miss those of real films by about 2 eV either way. Silica's is 9.9 eV against a measured 8.9 (Afanas'ev and Stesmans, 2000), and MgO's barriers on GaN are 2.3 eV for holes and 0.1 for electrons, against a measured 1.2 and 2.8 (Supardan and colleagues, 2019)."], "against_photoemission": "This very pair wasn't compared. In the check's SiO₂ on 4H-SiC, the insulator's conduction edge over the channel's valence edge is 0.13 eV above one group's measured value, and the barrier for holes is 0.88 eV above one group's measured value. This design may miss by another amount.", "quench_ps": 13.8, "partly_crystallised": false, "strongest_bragg_peak_of_the_cations": 0.26, "barriers_ev": {"electrons": 0.462, "holes": 3.102}, "r2scan_gap_at_one_k_point_ev": 2.297, "largest_force_left_ev_angstrom": 0.044, "structure_from_learned_potential": {"lattice_angstrom": [[9.228, 5.328, 0.0], [-9.228, 5.328, 0.0], [0.0, 0.0, 47.898]], "sites_fractional": [["Si", 0.9874, 0.4947, 0.5722], ["Si", 0.1638, 0.8324, 0.5715], ["Si", 1.0, 0.0001, 0.5712], ["Si", 0.1664, 0.3397, 0.574], ["Si", 0.3311, 0.6649, 0.5723], ["Si", 0.3347, 0.1704, 0.5727], ["Si", 0.4977, 0.4996, 0.5708], ["Si", 0.6657, 0.8349, 0.5723], ["Si", 0.5045, 0.0003, 0.5742], ["Si", 0.6627, 0.3348, 0.5709], ["Si", 0.8343, 0.6716, 0.5709], ["Si", 0.8314, 0.1638, 0.5724], ["C", 0.1614, 0.6629, 0.56], ["C", 0.3354, 0.0008, 0.561], ["C", 0.1669, 0.1707, 0.5604], ["C", 0.3319, 0.5005, 0.5587], ["C", 0.4978, 0.833, 0.5593], ["C", 0.4973, 0.3333, 0.5574], ["C", 0.6653, 0.6683, 0.5594], ["C", 0.833, 0.9995, 0.5585], ["C", 0.6664, 0.1679, 0.5594], ["C", 0.8283, 0.5019, 0.5581], ["C", 0.0008, 0.8353, 0.5571], ["C", 0.9971, 0.3324, 0.5599], ["Si", 0.1654, 0.6657, 0.52], ["Si", 0.3343, 0.0004, 0.5204], ["Si", 0.167, 0.1679, 0.5202], ["Si", 0.3328, 0.4998, 0.5196], ["Si", 0.4996, 0.8334, 0.5199], ["Si", 0.4993, 0.3331, 0.5189], ["Si", 0.6664, 0.6673, 0.5196], ["Si", 0.8332, 0.9999, 0.5195], ["Si", 0.6664, 0.1665, 0.5199], ["Si", 0.8325, 0.5004, 0.5192], ["Si", 0.0001, 0.8337, 0.5188], ["Si", 0.9995, 0.3329, 0.5201], ["C", 0.1667, 0.5, 0.5065], ["C", 0.3333, 0.8333, 0.5065], ["C", 0.1667, 1.0, 0.5065], ["C", 0.3333, 0.3333, 0.5065], ["C", 0.5, 0.6667, 0.5065], ["C", 0.5, 0.1667, 0.5065], ["C", 0.6667, 0.5, 0.5065], ["C", 0.8333, 0.8333, 0.5065], ["C", 0.6667, 1.0, 0.5065], ["C", 0.8333, 0.3333, 0.5065], ["C", 0.0, 0.6667, 0.5065], ["C", 0.0, 0.1667, 0.5065], ["Si", 0.1667, 0.5, 0.467], ["Si", 0.3333, 0.8333, 0.467], ["Si", 0.1667, 1.0, 0.467], ["Si", 0.3333, 0.3333, 0.467], ["Si", 0.5, 0.6667, 0.467], ["Si", 0.5, 0.1667, 0.467], ["Si", 0.6667, 0.5, 0.467], ["Si", 0.8333, 0.8333, 0.467], ["Si", 0.6667, 1.0, 0.467], ["Si", 0.8333, 0.3333, 0.467], ["Si", 0.0, 0.6667, 0.467], ["Si", 0.0, 0.1667, 0.467], ["C", 0.1667, 0.6667, 0.4538], ["C", 0.3333, 0.0, 0.4538], ["C", 0.1667, 0.1667, 0.4538], ["C", 0.3333, 0.5, 0.4538], ["C", 0.5, 0.8333, 0.4538], ["C", 0.5, 0.3333, 0.4538], ["C", 0.6667, 0.6667, 0.4538], ["C", 0.8333, 0.0, 0.4538], ["C", 0.6667, 0.1667, 0.4538], ["C", 0.8333, 0.5, 0.4538], ["C", 0.0, 0.8333, 0.4538], ["C", 0.0, 0.3333, 0.4538], ["Si", 0.1667, 0.6667, 0.4144], ["Si", 0.3333, 0.0, 0.4144], ["Si", 0.1667, 0.1667, 0.4144], ["Si", 0.3333, 0.5, 0.4144], ["Si", 0.5, 0.8333, 0.4144], ["Si", 0.5, 0.3333, 0.4144], ["Si", 0.6667, 0.6667, 0.4144], ["Si", 0.8333, 0.0, 0.4144], ["Si", 0.6667, 0.1667, 0.4144], ["Si", 0.8333, 0.5, 0.4144], ["Si", 0.0, 0.8333, 0.4144], ["Si", 0.0, 0.3333, 0.4144], ["C", 1.0, 0.5, 0.4014], ["C", 0.1667, 0.8333, 0.4014], ["C", 0.0, 0.0, 0.4014], ["C", 0.1667, 0.3333, 0.4014], ["C", 0.3333, 0.6667, 0.4014], ["C", 0.3333, 0.1667, 0.4014], ["C", 0.5, 0.5, 0.4014], ["C", 0.6667, 0.8333, 0.4014], ["C", 0.5, 1.0, 0.4014], ["C", 0.6667, 0.3333, 0.4014], ["C", 0.8333, 0.6667, 0.4014], ["C", 0.8333, 0.1667, 0.4014], ["Si", 1.0, 0.5, 0.3619], ["Si", 0.1667, 0.8333, 0.3619], ["Si", 0.0, 0.0, 0.3619], ["Si", 0.1667, 0.3333, 0.3619], ["Si", 0.3333, 0.6667, 0.3619], ["Si", 0.3333, 0.1667, 0.3619], ["Si", 0.5, 0.5, 0.3619], ["Si", 0.6667, 0.8333, 0.3619], ["Si", 0.5, 1.0, 0.3619], ["Si", 0.6667, 0.3333, 0.3619], ["Si", 0.8333, 0.6667, 0.3619], ["Si", 0.8333, 0.1667, 0.3619], ["C", 0.1667, 0.6667, 0.3487], ["C", 0.3333, 0.0, 0.3487], ["C", 0.1667, 0.1667, 0.3487], ["C", 0.3333, 0.5, 0.3487], ["C", 0.5, 0.8333, 0.3487], ["C", 0.5, 0.3333, 0.3487], ["C", 0.6667, 0.6667, 0.3487], ["C", 0.8333, 0.0, 0.3487], ["C", 0.6667, 0.1667, 0.3487], ["C", 0.8333, 0.5, 0.3487], ["C", 0.0, 0.8333, 0.3487], ["C", 0.0, 0.3333, 0.3487], ["H", 0.1667, 0.6667, 0.3264], ["H", 0.3333, 0.0, 0.3264], ["H", 0.1667, 0.1667, 0.3264], ["H", 0.3333, 0.5, 0.3264], ["H", 0.5, 0.8333, 0.3264], ["H", 0.5, 0.3333, 0.3264], ["H", 0.6667, 0.6667, 0.3264], ["H", 0.8333, 0.0, 0.3264], ["H", 0.6667, 0.1667, 0.3264], ["H", 0.8333, 0.5, 0.3264], ["H", 0.0, 0.8333, 0.3264], ["H", 0.0, 0.3333, 0.3264], ["Si", 0.9958, 0.501, 0.0004], ["Si", 0.1668, 0.8342, 0.0009], ["Si", 0.9972, 0.0041, 0.9991], ["Si", 0.1719, 0.3377, 0.9991], ["Si", 0.3321, 0.6714, 0.0011], ["Si", 0.3318, 0.167, 0.0017], ["Si", 0.4977, 0.5078, 1.0], ["Si", 0.6709, 0.8414, 0.9986], ["Si", 0.4969, 0.0008, 0.9998], ["Si", 0.6586, 0.3334, 0.9984], ["Si", 0.8328, 0.6654, 0.9994], ["Si", 0.8334, 0.1691, 0.9999], ["C", 0.1636, 0.6668, 0.014], ["C", 0.3327, 0.0006, 0.0142], ["C", 0.1645, 0.1681, 0.0128], ["C", 0.3319, 0.5046, 0.0136], ["C", 0.5023, 0.8367, 0.0128], ["C", 0.4973, 0.3384, 0.0131], ["C", 0.6682, 0.6718, 0.0117], ["C", 0.8334, 0.0034, 0.0138], ["C", 0.6645, 0.1687, 0.0118], ["C", 0.8277, 0.4978, 0.0131], ["C", 0.9992, 0.8361, 0.0118], ["C", 0.0019, 0.3355, 0.012], ["Si", 0.166, 0.6665, 0.0529], ["Si", 0.3334, 0.9998, 0.053], ["Si", 0.1657, 0.1668, 0.0524], ["Si", 0.3328, 0.5006, 0.0528], ["Si", 0.501, 0.8342, 0.0524], ["Si", 0.5001, 0.3348, 0.0525], ["Si", 0.6671, 0.6678, 0.052], ["Si", 0.8332, 0.0004, 0.0527], ["Si", 0.6661, 0.167, 0.052], ["Si", 0.8318, 0.4993, 0.0524], ["Si", 0.9998, 0.834, 0.0521], ["Si", 0.0006, 0.3336, 0.0521], ["C", 0.1667, 0.5, 0.0656], ["C", 0.3333, 0.8333, 0.0656], ["C", 0.1667, 1.0, 0.0656], ["C", 0.3333, 0.3333, 0.0656], ["C", 0.5, 0.6667, 0.0656], ["C", 0.5, 0.1667, 0.0656], ["C", 0.6667, 0.5, 0.0656], ["C", 0.8333, 0.8333, 0.0656], ["C", 0.6667, 1.0, 0.0656], ["C", 0.8333, 0.3333, 0.0656], ["C", 0.0, 0.6667, 0.0656], ["C", 0.0, 0.1667, 0.0656], ["Si", 0.1667, 0.5, 0.1051], ["Si", 0.3333, 0.8333, 0.1051], ["Si", 0.1667, 1.0, 0.1051], ["Si", 0.3333, 0.3333, 0.1051], ["Si", 0.5, 0.6667, 0.1051], ["Si", 0.5, 0.1667, 0.1051], ["Si", 0.6667, 0.5, 0.1051], ["Si", 0.8333, 0.8333, 0.1051], ["Si", 0.6667, 1.0, 0.1051], ["Si", 0.8333, 0.3333, 0.1051], ["Si", 0.0, 0.6667, 0.1051], ["Si", 0.0, 0.1667, 0.1051], ["C", 0.1667, 0.6667, 0.1183], ["C", 0.3333, 0.0, 0.1183], ["C", 0.1667, 0.1667, 0.1183], ["C", 0.3333, 0.5, 0.1183], ["C", 0.5, 0.8333, 0.1183], ["C", 0.5, 0.3333, 0.1183], ["C", 0.6667, 0.6667, 0.1183], ["C", 0.8333, 0.0, 0.1183], ["C", 0.6667, 0.1667, 0.1183], ["C", 0.8333, 0.5, 0.1183], ["C", 0.0, 0.8333, 0.1183], ["C", 0.0, 0.3333, 0.1183], ["Si", 0.1667, 0.6667, 0.1577], ["Si", 0.3333, 0.0, 0.1577], ["Si", 0.1667, 0.1667, 0.1577], ["Si", 0.3333, 0.5, 0.1577], ["Si", 0.5, 0.8333, 0.1577], ["Si", 0.5, 0.3333, 0.1577], ["Si", 0.6667, 0.6667, 0.1577], ["Si", 0.8333, 0.0, 0.1577], ["Si", 0.6667, 0.1667, 0.1577], ["Si", 0.8333, 0.5, 0.1577], ["Si", 0.0, 0.8333, 0.1577], ["Si", 0.0, 0.3333, 0.1577], ["C", 1.0, 0.5, 0.1707], ["C", 0.1667, 0.8333, 0.1707], ["C", 0.0, 0.0, 0.1707], ["C", 0.1667, 0.3333, 0.1707], ["C", 0.3333, 0.6667, 0.1707], ["C", 0.3333, 0.1667, 0.1707], ["C", 0.5, 0.5, 0.1707], ["C", 0.6667, 0.8333, 0.1707], ["C", 0.5, 1.0, 0.1707], ["C", 0.6667, 0.3333, 0.1707], ["C", 0.8333, 0.6667, 0.1707], ["C", 0.8333, 0.1667, 0.1707], ["Si", 1.0, 0.5, 0.2103], ["Si", 0.1667, 0.8333, 0.2103], ["Si", 0.0, 0.0, 0.2103], ["Si", 0.1667, 0.3333, 0.2103], ["Si", 0.3333, 0.6667, 0.2103], ["Si", 0.3333, 0.1667, 0.2103], ["Si", 0.5, 0.5, 0.2103], ["Si", 0.6667, 0.8333, 0.2103], ["Si", 0.5, 1.0, 0.2103], ["Si", 0.6667, 0.3333, 0.2103], ["Si", 0.8333, 0.6667, 0.2103], ["Si", 0.8333, 0.1667, 0.2103], ["C", 0.1667, 0.6667, 0.2234], ["C", 0.3333, 0.0, 0.2234], ["C", 0.1667, 0.1667, 0.2234], ["C", 0.3333, 0.5, 0.2234], ["C", 0.5, 0.8333, 0.2234], ["C", 0.5, 0.3333, 0.2234], ["C", 0.6667, 0.6667, 0.2234], ["C", 0.8333, 0.0, 0.2234], ["C", 0.6667, 0.1667, 0.2234], ["C", 0.8333, 0.5, 0.2234], ["C", 0.0, 0.8333, 0.2234], ["C", 0.0, 0.3333, 0.2234], ["H", 0.1667, 0.6667, 0.2458], ["H", 0.3333, 0.0, 0.2458], ["H", 0.1667, 0.1667, 0.2458], ["H", 0.3333, 0.5, 0.2458], ["H", 0.5, 0.8333, 0.2458], ["H", 0.5, 0.3333, 0.2458], ["H", 0.6667, 0.6667, 0.2458], ["H", 0.8333, 0.0, 0.2458], ["H", 0.6667, 0.1667, 0.2458], ["H", 0.8333, 0.5, 0.2458], ["H", 0.0, 0.8333, 0.2458], ["H", 0.0, 0.3333, 0.2458], ["Nb", 0.2343, 0.5218, 0.6375], ["O", 0.0138, 0.8436, 0.6503], ["O", 0.9647, 0.1135, 0.866], ["O", 0.6439, 0.3399, 0.6049], ["Nb", 0.1467, 0.6526, 0.7898], ["O", 0.987, 0.5485, 0.7619], ["O", 0.4122, 0.4881, 0.8151], ["Si", 0.0977, 0.0924, 0.855], ["Nb", 0.7215, 0.7912, 0.7651], ["O", 0.5241, 0.372, 0.6509], ["O", 0.4715, 0.5333, 0.8736], ["O", 0.6775, 0.7841, 0.7248], ["O", 0.1709, 0.3679, 0.6076], ["O", 0.1365, 0.7441, 0.6873], ["O", 0.3102, 0.8272, 0.9201], ["O", 0.0627, 0.5527, 0.9157], ["Si", 0.8966, 0.4506, 0.6379], ["O", 0.6998, 0.4115, 0.7454], ["O", 0.7966, 0.8185, 0.8032], ["O", 0.4705, 0.9818, 0.9651], ["O", 0.8434, 0.0418, 0.9178], ["O", 0.6704, 0.8533, 0.6064], ["O", 0.3596, 0.1968, 0.6068], ["O", 0.8066, 0.2892, 0.6519], ["O", 0.1709, 0.0909, 0.7627], ["O", 0.1445, 0.9609, 0.7137], ["Si", 0.574, 0.3042, 0.7235], ["O", 0.9825, 0.502, 0.9667], ["Si", 0.1837, 0.3704, 0.6954], ["O", 0.2266, 0.5296, 0.7094], ["O", 0.4063, 0.3564, 0.9259], ["O", 0.6308, 0.6824, 0.6697], ["O", 0.2023, 0.3492, 0.9651], ["Si", 0.002, 0.8381, 0.6174], ["Si", 0.168, 0.2305, 0.7502], ["O", 0.6983, 0.9902, 0.6549], ["Nb", 0.9929, 0.8248, 0.6892], ["O", 0.9998, 0.1886, 0.7509], ["Si", 0.9144, 0.1678, 0.8933], ["O", 0.1704, 0.7783, 0.8703], ["O", 0.2659, 0.4073, 0.6651], ["Nb", 0.0991, 0.602, 0.8495], ["O", 0.5348, 0.9999, 0.6082], ["Nb", 0.8214, 0.25, 0.6899], ["O", 0.1824, 0.5173, 0.8716], ["O", 0.5013, 0.851, 0.6969], ["O", 0.8022, 0.2516, 0.7586], ["Nb", 0.6805, 0.8648, 0.6903], ["O", 0.6951, 0.8715, 0.9642], ["O", 0.4364, 0.1695, 0.7387], ["Nb", 0.1818, 0.8905, 0.9007], ["Nb", 0.6621, 0.5273, 0.6748], ["Nb", 0.7323, 0.3573, 0.8818], ["O", 0.8409, 0.6526, 0.9654], ["Nb", 0.4653, 0.2256, 0.9366], ["O", 0.2514, 0.2455, 0.8545], ["Si", 0.3293, 0.8312, 0.9529], ["O", 0.3179, 0.072, 0.9165], ["O", 0.9406, 0.4701, 0.6051], ["O", 0.9778, 0.0112, 0.9647], ["O", 0.9035, 0.5044, 0.8619], ["O", 0.333, 0.6878, 0.6601], ["Nb", 0.9927, 0.8632, 0.7974], ["O", 0.1733, 0.8572, 0.7763], ["Si", 0.6785, 0.9968, 0.6217], ["Si", 0.8541, 0.4149, 0.7469], ["O", 0.2942, 0.6128, 0.7786], ["Si", 0.5033, 0.3436, 0.6182], ["O", 0.1829, 0.8258, 0.9668], ["O", 0.0448, 0.4938, 0.8142], ["O", 0.593, 0.2296, 0.9082], ["O", 0.6299, 0.3193, 0.9645], ["O", 0.9033, 0.4112, 0.7139], ["Si", 0.1536, 0.4776, 0.9052], ["O", 0.892, 0.9269, 0.6887], ["O", 0.0699, 0.0209, 0.8239], ["O", 0.7731, 0.0796, 0.7147], ["O", 0.9859, 0.7102, 0.8136], ["O", 0.5937, 0.3565, 0.8562], ["O", 0.3342, 0.6933, 0.9669], ["O", 0.7838, 0.4951, 0.912], ["O", 0.8345, 0.6479, 0.6987], ["O", 0.2442, 0.743, 0.8227], ["O", 0.4835, 0.5266, 0.9662], ["Si", 0.3796, 0.5218, 0.7836], ["O", 0.0554, 0.3028, 0.9074], ["Nb", 0.9334, 0.5958, 0.9373], ["O", 0.3125, 0.8498, 0.7308], ["O", 0.9023, 0.8101, 0.758], ["Si", 0.8379, 0.0179, 0.9514], ["O", 0.0616, 0.5081, 0.6496], ["O", 0.497, 0.4831, 0.6049], ["O", 0.0038, 0.9821, 0.6052], ["O", 0.8157, 0.1388, 0.6063], ["O", 0.3243, 0.6534, 0.6061], ["Nb", 0.2618, 0.9854, 0.7439], ["Si", 0.8282, 0.1229, 0.7481], ["O", 0.7342, 0.9769, 0.7659], ["O", 0.8078, 0.2259, 0.8816], ["O", 0.1151, 0.991, 0.8776], ["Nb", 0.2904, 0.7238, 0.6979], ["O", 0.5403, 0.6172, 0.7701], ["O", 0.6376, 0.2374, 0.7005], ["O", 0.8355, 0.1564, 0.9657], ["O", 0.0131, 0.7845, 0.921], ["O", 0.3348, 0.1597, 0.9682], ["O", 0.5462, 0.4194, 0.7055], ["O", 0.0125, 0.2781, 0.6875], ["O", 0.2197, 0.2779, 0.7177], ["Nb", 0.4394, 0.407, 0.8491], ["O", 0.8147, 0.5315, 0.6503], ["Si", 0.345, 0.4422, 0.945], ["O", 0.3009, 0.5254, 0.9224], ["O", 0.1417, 0.8301, 0.6054], ["O", 0.2766, 0.3685, 0.7688], ["O", 0.8557, 0.6975, 0.6048]]}, "structure_after_r2scan": {"lattice_angstrom": [[9.228, 5.328, 0.0], [-9.228, 5.328, 0.0], [0.0, 0.0, 47.898]], "sites_fractional": [["Si", 0.9922, 0.4957, 0.5718], ["Si", 0.1671, 0.8321, 0.5712], ["Si", 0.0022, 0.9988, 0.5716], ["Si", 0.1678, 0.3363, 0.5728], ["Si", 0.3332, 0.6636, 0.5723], ["Si", 0.3369, 0.1688, 0.5726], ["Si", 0.4994, 0.4984, 0.5711], ["Si", 0.6685, 0.8351, 0.5733], ["Si", 0.5077, 0.0004, 0.5747], ["Si", 0.666, 0.3344, 0.5705], ["Si", 0.8369, 0.6703, 0.5713], ["Si", 0.8343, 0.1639, 0.5724], ["C", 0.1649, 0.6633, 0.5598], ["C", 0.3382, 0.0005, 0.5611], ["C", 0.1686, 0.1682, 0.5603], ["C", 0.3342, 0.4996, 0.5586], ["C", 0.5004, 0.8326, 0.56], ["C", 0.4996, 0.333, 0.5575], ["C", 0.6671, 0.6678, 0.5602], ["C", 0.8353, 0.9989, 0.559], ["C", 0.6688, 0.1673, 0.5595], ["C", 0.8316, 0.5015, 0.5582], ["C", 0.0026, 0.8344, 0.5573], ["C", 0.9992, 0.332, 0.5597], ["Si", 0.1661, 0.6657, 0.5199], ["Si", 0.335, 0.0003, 0.5203], ["Si", 0.1671, 0.1671, 0.5201], ["Si", 0.3334, 0.4997, 0.5195], ["Si", 0.5001, 0.8333, 0.5202], ["Si", 0.4995, 0.3331, 0.519], ["Si", 0.6667, 0.6672, 0.5199], ["Si", 0.8336, 0.9995, 0.5197], ["Si", 0.6667, 0.1663, 0.5199], ["Si", 0.833, 0.5005, 0.5192], ["Si", 0.0002, 0.8334, 0.5189], ["Si", 0.9996, 0.3327, 0.5199], ["C", 0.1667, 0.5, 0.5065], ["C", 0.3333, 0.8333, 0.5065], ["C", 0.1667, 1.0, 0.5065], ["C", 0.3333, 0.3333, 0.5065], ["C", 0.5, 0.6667, 0.5065], ["C", 0.5, 0.1667, 0.5065], ["C", 0.6667, 0.5, 0.5065], ["C", 0.8333, 0.8333, 0.5065], ["C", 0.6667, 1.0, 0.5065], ["C", 0.8333, 0.3333, 0.5065], ["C", 0.0, 0.6667, 0.5065], ["C", 0.0, 0.1667, 0.5065], ["Si", 0.1667, 0.5, 0.467], ["Si", 0.3333, 0.8333, 0.467], ["Si", 0.1667, 1.0, 0.467], ["Si", 0.3333, 0.3333, 0.467], ["Si", 0.5, 0.6667, 0.467], ["Si", 0.5, 0.1667, 0.467], ["Si", 0.6667, 0.5, 0.467], ["Si", 0.8333, 0.8333, 0.467], ["Si", 0.6667, 1.0, 0.467], ["Si", 0.8333, 0.3333, 0.467], ["Si", 0.0, 0.6667, 0.467], ["Si", 0.0, 0.1667, 0.467], ["C", 0.1667, 0.6667, 0.4538], ["C", 0.3333, 0.0, 0.4538], ["C", 0.1667, 0.1667, 0.4538], ["C", 0.3333, 0.5, 0.4538], ["C", 0.5, 0.8333, 0.4538], ["C", 0.5, 0.3333, 0.4538], ["C", 0.6667, 0.6667, 0.4538], ["C", 0.8333, 0.0, 0.4538], ["C", 0.6667, 0.1667, 0.4538], ["C", 0.8333, 0.5, 0.4538], ["C", 0.0, 0.8333, 0.4538], ["C", 0.0, 0.3333, 0.4538], ["Si", 0.1667, 0.6667, 0.4144], ["Si", 0.3333, 0.0, 0.4144], ["Si", 0.1667, 0.1667, 0.4144], ["Si", 0.3333, 0.5, 0.4144], ["Si", 0.5, 0.8333, 0.4144], ["Si", 0.5, 0.3333, 0.4144], ["Si", 0.6667, 0.6667, 0.4144], ["Si", 0.8333, 0.0, 0.4144], ["Si", 0.6667, 0.1667, 0.4144], ["Si", 0.8333, 0.5, 0.4144], ["Si", 0.0, 0.8333, 0.4144], ["Si", 0.0, 0.3333, 0.4144], ["C", 1.0, 0.5, 0.4014], ["C", 0.1667, 0.8333, 0.4014], ["C", 0.0, 0.0, 0.4014], ["C", 0.1667, 0.3333, 0.4014], ["C", 0.3333, 0.6667, 0.4014], ["C", 0.3333, 0.1667, 0.4014], ["C", 0.5, 0.5, 0.4014], ["C", 0.6667, 0.8333, 0.4014], ["C", 0.5, 1.0, 0.4014], ["C", 0.6667, 0.3333, 0.4014], ["C", 0.8333, 0.6667, 0.4014], ["C", 0.8333, 0.1667, 0.4014], ["Si", 1.0, 0.5, 0.3619], ["Si", 0.1667, 0.8333, 0.3619], ["Si", 0.0, 0.0, 0.3619], ["Si", 0.1667, 0.3333, 0.3619], ["Si", 0.3333, 0.6667, 0.3619], ["Si", 0.3333, 0.1667, 0.3619], ["Si", 0.5, 0.5, 0.3619], ["Si", 0.6667, 0.8333, 0.3619], ["Si", 0.5, 1.0, 0.3619], ["Si", 0.6667, 0.3333, 0.3619], ["Si", 0.8333, 0.6667, 0.3619], ["Si", 0.8333, 0.1667, 0.3619], ["C", 0.1667, 0.6667, 0.3487], ["C", 0.3333, 0.0, 0.3487], ["C", 0.1667, 0.1667, 0.3487], ["C", 0.3333, 0.5, 0.3487], ["C", 0.5, 0.8333, 0.3487], ["C", 0.5, 0.3333, 0.3487], ["C", 0.6667, 0.6667, 0.3487], ["C", 0.8333, 0.0, 0.3487], ["C", 0.6667, 0.1667, 0.3487], ["C", 0.8333, 0.5, 0.3487], ["C", 0.0, 0.8333, 0.3487], ["C", 0.0, 0.3333, 0.3487], ["H", 0.1667, 0.6667, 0.3264], ["H", 0.3333, 0.0, 0.3264], ["H", 0.1667, 0.1667, 0.3264], ["H", 0.3333, 0.5, 0.3264], ["H", 0.5, 0.8333, 0.3264], ["H", 0.5, 0.3333, 0.3264], ["H", 0.6667, 0.6667, 0.3264], ["H", 0.8333, 0.0, 0.3264], ["H", 0.6667, 0.1667, 0.3264], ["H", 0.8333, 0.5, 0.3264], ["H", 0.0, 0.8333, 0.3264], ["H", 0.0, 0.3333, 0.3264], ["Si", 0.9961, 0.498, 0.0006], ["Si", 0.1674, 0.8316, 0.001], ["Si", 0.9971, 0.0009, 0.9994], ["Si", 0.1719, 0.3346, 0.9992], ["Si", 0.3322, 0.668, 0.0015], ["Si", 0.3311, 0.1638, 0.0018], ["Si", 0.4972, 0.5044, 0.9998], ["Si", 0.6701, 0.838, 0.9991], ["Si", 0.497, 0.9978, 0.0001], ["Si", 0.6584, 0.3303, 0.9986], ["Si", 0.8332, 0.6627, 0.999], ["Si", 0.8334, 0.1662, 0.9999], ["C", 0.1636, 0.6642, 0.014], ["C", 0.3327, 0.9983, 0.0142], ["C", 0.1644, 0.1654, 0.0128], ["C", 0.3321, 0.5018, 0.0137], ["C", 0.5019, 0.8341, 0.0131], ["C", 0.497, 0.3358, 0.013], ["C", 0.6681, 0.6687, 0.0115], ["C", 0.8331, 0.0009, 0.014], ["C", 0.6649, 0.1662, 0.0117], ["C", 0.8279, 0.4956, 0.013], ["C", 0.9994, 0.8334, 0.0116], ["C", 0.0018, 0.3328, 0.0119], ["Si", 0.1658, 0.6659, 0.0529], ["Si", 0.3333, 0.9994, 0.053], ["Si", 0.1657, 0.1663, 0.0524], ["Si", 0.3328, 0.5001, 0.0527], ["Si", 0.501, 0.8338, 0.0525], ["Si", 0.4999, 0.3343, 0.0524], ["Si", 0.6671, 0.6671, 0.0519], ["Si", 0.8332, 0.0, 0.0527], ["Si", 0.6662, 0.1664, 0.052], ["Si", 0.8317, 0.4988, 0.0523], ["Si", 0.9998, 0.8334, 0.052], ["Si", 0.0007, 0.3331, 0.0521], ["C", 0.1667, 0.5, 0.0656], ["C", 0.3333, 0.8333, 0.0656], ["C", 0.1667, 1.0, 0.0656], ["C", 0.3333, 0.3333, 0.0656], ["C", 0.5, 0.6667, 0.0656], ["C", 0.5, 0.1667, 0.0656], ["C", 0.6667, 0.5, 0.0656], ["C", 0.8333, 0.8333, 0.0656], ["C", 0.6667, 1.0, 0.0656], ["C", 0.8333, 0.3333, 0.0656], ["C", 0.0, 0.6667, 0.0656], ["C", 0.0, 0.1667, 0.0656], ["Si", 0.1667, 0.5, 0.1051], ["Si", 0.3333, 0.8333, 0.1051], ["Si", 0.1667, 1.0, 0.1051], ["Si", 0.3333, 0.3333, 0.1051], ["Si", 0.5, 0.6667, 0.1051], ["Si", 0.5, 0.1667, 0.1051], ["Si", 0.6667, 0.5, 0.1051], ["Si", 0.8333, 0.8333, 0.1051], ["Si", 0.6667, 1.0, 0.1051], ["Si", 0.8333, 0.3333, 0.1051], ["Si", 0.0, 0.6667, 0.1051], ["Si", 0.0, 0.1667, 0.1051], ["C", 0.1667, 0.6667, 0.1183], ["C", 0.3333, 0.0, 0.1183], ["C", 0.1667, 0.1667, 0.1183], ["C", 0.3333, 0.5, 0.1183], ["C", 0.5, 0.8333, 0.1183], ["C", 0.5, 0.3333, 0.1183], ["C", 0.6667, 0.6667, 0.1183], ["C", 0.8333, 0.0, 0.1183], ["C", 0.6667, 0.1667, 0.1183], ["C", 0.8333, 0.5, 0.1183], ["C", 0.0, 0.8333, 0.1183], ["C", 0.0, 0.3333, 0.1183], ["Si", 0.1667, 0.6667, 0.1577], ["Si", 0.3333, 0.0, 0.1577], ["Si", 0.1667, 0.1667, 0.1577], ["Si", 0.3333, 0.5, 0.1577], ["Si", 0.5, 0.8333, 0.1577], ["Si", 0.5, 0.3333, 0.1577], ["Si", 0.6667, 0.6667, 0.1577], ["Si", 0.8333, 0.0, 0.1577], ["Si", 0.6667, 0.1667, 0.1577], ["Si", 0.8333, 0.5, 0.1577], ["Si", 0.0, 0.8333, 0.1577], ["Si", 0.0, 0.3333, 0.1577], ["C", 1.0, 0.5, 0.1707], ["C", 0.1667, 0.8333, 0.1707], ["C", 0.0, 0.0, 0.1707], ["C", 0.1667, 0.3333, 0.1707], ["C", 0.3333, 0.6667, 0.1707], ["C", 0.3333, 0.1667, 0.1707], ["C", 0.5, 0.5, 0.1707], ["C", 0.6667, 0.8333, 0.1707], ["C", 0.5, 1.0, 0.1707], ["C", 0.6667, 0.3333, 0.1707], ["C", 0.8333, 0.6667, 0.1707], ["C", 0.8333, 0.1667, 0.1707], ["Si", 1.0, 0.5, 0.2103], ["Si", 0.1667, 0.8333, 0.2103], ["Si", 0.0, 0.0, 0.2103], ["Si", 0.1667, 0.3333, 0.2103], ["Si", 0.3333, 0.6667, 0.2103], ["Si", 0.3333, 0.1667, 0.2103], ["Si", 0.5, 0.5, 0.2103], ["Si", 0.6667, 0.8333, 0.2103], ["Si", 0.5, 1.0, 0.2103], ["Si", 0.6667, 0.3333, 0.2103], ["Si", 0.8333, 0.6667, 0.2103], ["Si", 0.8333, 0.1667, 0.2103], ["C", 0.1667, 0.6667, 0.2234], ["C", 0.3333, 0.0, 0.2234], ["C", 0.1667, 0.1667, 0.2234], ["C", 0.3333, 0.5, 0.2234], ["C", 0.5, 0.8333, 0.2234], ["C", 0.5, 0.3333, 0.2234], ["C", 0.6667, 0.6667, 0.2234], ["C", 0.8333, 0.0, 0.2234], ["C", 0.6667, 0.1667, 0.2234], ["C", 0.8333, 0.5, 0.2234], ["C", 0.0, 0.8333, 0.2234], ["C", 0.0, 0.3333, 0.2234], ["H", 0.1667, 0.6667, 0.2458], ["H", 0.3333, 0.0, 0.2458], ["H", 0.1667, 0.1667, 0.2458], ["H", 0.3333, 0.5, 0.2458], ["H", 0.5, 0.8333, 0.2458], ["H", 0.5, 0.3333, 0.2458], ["H", 0.6667, 0.6667, 0.2458], ["H", 0.8333, 0.0, 0.2458], ["H", 0.6667, 0.1667, 0.2458], ["H", 0.8333, 0.5, 0.2458], ["H", 0.0, 0.8333, 0.2458], ["H", 0.0, 0.3333, 0.2458], ["Nb", 0.2466, 0.5049, 0.6359], ["O", 0.0261, 0.8348, 0.6504], ["O", 0.9658, 0.0941, 0.8665], ["O", 0.6492, 0.341, 0.6046], ["Nb", 0.1659, 0.624, 0.7874], ["O", 0.0051, 0.5189, 0.7591], ["O", 0.41, 0.4449, 0.8141], ["Si", 0.1014, 0.0773, 0.8559], ["Nb", 0.7386, 0.7655, 0.7691], ["O", 0.5353, 0.3646, 0.6507], ["O", 0.4811, 0.523, 0.872], ["O", 0.6878, 0.7544, 0.7278], ["O", 0.1721, 0.3559, 0.6068], ["O", 0.149, 0.7176, 0.687], ["O", 0.3151, 0.8149, 0.9204], ["O", 0.0613, 0.5383, 0.9159], ["Si", 0.9152, 0.4504, 0.6377], ["O", 0.7152, 0.369, 0.7442], ["O", 0.8115, 0.796, 0.8063], ["O", 0.471, 0.9777, 0.9653], ["O", 0.843, 0.0289, 0.9181], ["O", 0.6754, 0.8561, 0.6077], ["O", 0.3635, 0.1934, 0.6068], ["O", 0.8191, 0.289, 0.6506], ["O", 0.1954, 0.0675, 0.7619], ["O", 0.1543, 0.9254, 0.7146], ["Si", 0.5901, 0.2654, 0.7219], ["O", 0.9831, 0.4959, 0.9667], ["Si", 0.1867, 0.3347, 0.6923], ["O", 0.2268, 0.4905, 0.7076], ["O", 0.4052, 0.3444, 0.9261], ["O", 0.6434, 0.6619, 0.6722], ["O", 0.2031, 0.3428, 0.9652], ["Si", 0.0082, 0.8356, 0.6174], ["Si", 0.1872, 0.2009, 0.7473], ["O", 0.7147, 0.0065, 0.6566], ["Nb", 0.0042, 0.7979, 0.6888], ["O", 0.0189, 0.1546, 0.7498], ["Si", 0.915, 0.1518, 0.8934], ["O", 0.1837, 0.7637, 0.8691], ["O", 0.2735, 0.3817, 0.6626], ["Nb", 0.0987, 0.5876, 0.8479], ["O", 0.5418, 0.003, 0.609], ["Nb", 0.8223, 0.203, 0.6846], ["O", 0.1784, 0.5015, 0.871], ["O", 0.51, 0.8196, 0.6988], ["O", 0.8291, 0.2247, 0.76], ["Nb", 0.6926, 0.8396, 0.6952], ["O", 0.6936, 0.8663, 0.9647], ["O", 0.4507, 0.1307, 0.737], ["Nb", 0.1899, 0.8746, 0.8999], ["Nb", 0.6756, 0.5077, 0.6755], ["Nb", 0.7345, 0.3397, 0.8824], ["O", 0.8425, 0.6477, 0.965], ["Nb", 0.4643, 0.2139, 0.9372], ["O", 0.2529, 0.2307, 0.8575], ["Si", 0.3315, 0.8252, 0.9533], ["O", 0.3204, 0.0576, 0.9165], ["O", 0.9541, 0.476, 0.6051], ["O", 0.9767, 0.0055, 0.9652], ["O", 0.9061, 0.4868, 0.8619], ["O", 0.351, 0.6643, 0.661], ["Nb", 0.0117, 0.8443, 0.8003], ["O", 0.1768, 0.8258, 0.7774], ["Si", 0.6866, 0.0018, 0.6225], ["Si", 0.873, 0.3788, 0.7446], ["O", 0.312, 0.5805, 0.778], ["Si", 0.5073, 0.34, 0.6179], ["O", 0.1864, 0.822, 0.9669], ["O", 0.0501, 0.4752, 0.8126], ["O", 0.5976, 0.2184, 0.9094], ["O", 0.6289, 0.3144, 0.9647], ["O", 0.9095, 0.3573, 0.7122], ["Si", 0.1516, 0.464, 0.9046], ["O", 0.9024, 0.8984, 0.6905], ["O", 0.0822, 0.0113, 0.8242], ["O", 0.7853, 0.0454, 0.7157], ["O", 0.0007, 0.7003, 0.82], ["O", 0.5931, 0.3332, 0.857], ["O", 0.3359, 0.688, 0.9673], ["O", 0.7849, 0.4832, 0.9117], ["O", 0.8502, 0.6236, 0.7005], ["O", 0.2551, 0.7184, 0.8203], ["O", 0.4825, 0.5202, 0.9659], ["Si", 0.3946, 0.4871, 0.7823], ["O", 0.055, 0.2888, 0.9072], ["Nb", 0.9327, 0.5856, 0.9372], ["O", 0.3115, 0.8026, 0.7333], ["O", 0.9166, 0.7834, 0.7612], ["Si", 0.8369, 0.0109, 0.9518], ["O", 0.0781, 0.4964, 0.6493], ["O", 0.4948, 0.4782, 0.6056], ["O", 0.0083, 0.9797, 0.6058], ["O", 0.8224, 0.1411, 0.6065], ["O", 0.3264, 0.6469, 0.6063], ["Nb", 0.2741, 0.9506, 0.7441], ["Si", 0.848, 0.0945, 0.7481], ["O", 0.7558, 0.9519, 0.7673], ["O", 0.8064, 0.2063, 0.8815], ["O", 0.1165, 0.9694, 0.8771], ["Nb", 0.2965, 0.688, 0.6975], ["O", 0.5615, 0.5857, 0.7723], ["O", 0.6456, 0.194, 0.6984], ["O", 0.8352, 0.1508, 0.9657], ["O", 0.0222, 0.7732, 0.9206], ["O", 0.3332, 0.1534, 0.9682], ["O", 0.5652, 0.3865, 0.7055], ["O", 0.0167, 0.2373, 0.6831], ["O", 0.2268, 0.2421, 0.7141], ["Nb", 0.4423, 0.3848, 0.8498], ["O", 0.8338, 0.5306, 0.6507], ["Si", 0.3448, 0.433, 0.9449], ["O", 0.3003, 0.5137, 0.9217], ["O", 0.1478, 0.8295, 0.6051], ["O", 0.3008, 0.3432, 0.7643], ["O", 0.8604, 0.6955, 0.6053]]}, "definitions": "The barrier for holes is the channel's valence edge less the insulator's, and that for electrons is the insulator's conduction edge less the channel's. By our own rule, the glass's valence edge passes over one filled level for every 20 anions, which in oxides usually puts it 0.2 to 0.7 eV under the highest, and with nitrogen can put it further. Its conduction edge passes over up to as many empty levels that are spread over fewer than ten atoms.", "run_times": ["r²SCAN and HSE06 on the channel's crystal (8 atoms): 8 s on 16 vCPUs (Intel Xeon).", "melt, quench and vibrations of the glass with PET-MAD, 6 runs (104 atoms): 958 to 1,610 s each on 4 vCPUs (AMD EPYC, Intel Xeon).", "r²SCAN relaxation of the glass in the DFT code, 6 runs (104 atoms): 196 to 941 s each on 16 vCPUs (AMD EPYC, Intel Xeon).", "levels of the glass in the DFT code, once with HSE06 and twice with dielectric-dependent PBE0, 6 runs (104 atoms): 243 to 630 s each on 16 vCPUs (AMD EPYC, Intel Xeon).", "melt and quench of the insulator on the channel with PET-MAD, 10 runs (284 atoms): 735 to 2,336 s each on 16 vCPUs (AMD EPYC, Intel Xeon).", "r²SCAN relaxation of the stack in the DFT code, 10 runs (380 atoms): 230 to 624 s each on 16 vCPUs (AMD EPYC, Intel Xeon)."]}